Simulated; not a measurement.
{"formula": "Cs3CeY3Se8", "space_group": "R-3m", "property": "orbital make-up of the electronic states", "method": {"name": "r²SCAN+rVV10, with Löwdin's projections of the states", "program": "our DFT code", "known_error": "In our tests on 61 crystals, our DFT code and VASP agreed within 0.05 eV on a centre and 1 point on a share nine times in ten, but another choice of orbitals often changes a share by 10 to 60% of itself, and typically moves a centre by 0.1 eV, or by 0.3 for an early metal's d and 0.7 for a metal's p."}, "notes": ["Our DFT code projects the states on free atoms' orbitals, made orthogonal by Löwdin's method, and our own script averages over energy, so counts and shares are approximate.", "A shell's centre is the mean energy of the middle 80% of its filled states, over all its element's atoms, and its marks are the means around their 10% and 90% points. Its count includes its share of the bonds, so a formally empty shell has one too.", "Energies are from the valence-band top, and states are counted down to −12 eV, or −17 for Cs 5p, Ce 5d, Y 4d and Se 4p. A shell may have gaps between its marks, so its centre is a mean and needn't be a level. Weight in a distant band can pull a mark far out, and the centre too.", "The shares of the highest filled and the lowest empty state are means over any states that are degenerate with them. Those within 0.3 eV can differ, since a flatter band nearby can outweigh that state.", "The rest of the states lies in shells that aren't named, such as most elements' outer s, or in no orbital, as between the atoms. Most metals' empty p shells aren't projected on, so their neighbours' counts and shares take in part of that weight.", "The empty d shell of Cs isn't projected on, so the other atoms' shares take in part of that weight.", "The d shells of Ce and Y are wide enough to take in part of the neighbours' states, so their weight in the filled states can be too high.", "These states are calculated without spin–orbit coupling, which would split Ce 4f, Cs 5p and Se 4p.", "The remaining notes are on the crystal's structure and ground state.", "r²SCAN leaves the 4f electron of trivalent Ce at the Fermi level, which can make an insulator a metal. A partly filled 4f shell has several states in r²SCAN, and a calculation can end in one that is up to 0.1 eV per atom above the lowest."], "caution": "The crystal's structure or ground state is in some doubt; see the notes after the results.", "values": {"filled_shells": {"Cs 5p": {"electrons_per_atom": 6.0, "centre_eV": -8.0, "lower_mark_eV": -8.4, "upper_mark_eV": -7.8}, "Ce 5d": {"electrons_per_atom": 2.1, "centre_eV": null, "lower_mark_eV": null, "upper_mark_eV": -1.1}, "Ce 4f": {"electrons_per_atom": 1.0, "centre_eV": -0.55, "lower_mark_eV": -1.4, "upper_mark_eV": -0.2}, "Y 4d": {"electrons_per_atom": 1.7, "centre_eV": null, "lower_mark_eV": null, "upper_mark_eV": -0.9}, "Se 4p": {"electrons_per_atom": 4.8, "centre_eV": -1.32, "lower_mark_eV": -2.4, "upper_mark_eV": -0.4}}, "shares_within_0.3_eV_of_the_valence_band_top_percent": {"Se 4p": 86, "Ce 4f": 9, "Y 4d": 2, "Ce 5d": 1, "the rest": 3}, "shares_within_0.3_eV_of_the_conduction_band_bottom_percent": {"Ce 4f": 96, "Se 4p": 2, "Y 4d": 1, "the rest": 1}, "shares_of_the_highest_filled_state_percent": {"Se 4p": 84, "Ce 4f": 15, "the rest": 1}, "shares_of_the_lowest_empty_state_percent": {"Ce 4f": 100}}, "structure": {"cell": {"a": 8.359, "c": 25.284}, "sites": [["Cs", "9d", 0.5, 0, 0.5], ["Ce", "3a", 0, 0, 0], ["Y", "9e", 0.5, 0, 0], ["Se", "6c", 0, 0, 0.2716], ["Se", "18h", 0.1663, 0.8337, 0.0616]], "relaxed_in": "r²SCAN+rVV10", "starting_structure": "a calculated one from the Alexandria database"}, "ground_state": {"method": "r²SCAN+rVV10", "program": "our DFT code", "energy_above_hull_meV_per_atom": 16, "magnetic_order": "none"}, "notes_on_the_results": {"notes": ["Part of Ce 5d lies far down, among the s bands, which pull its lower mark down to −11.2 eV, and can pull its centre too, which comes out at −2.70 eV, so neither is given as a value.", "Part of Y 4d lies far down, among the s bands, which pull its lower mark down to −10.3 eV, and can pull its centre too, which comes out at −2.35 eV, so neither is given as a value.", "The highest energy at which Cs 5p holds most of the states is −7.69 eV, and the next band begins 4.60 eV above that.", "The remaining notes are on the crystal's structure and ground state.", "At its size, the gap in r²SCAN+rVV10 is typically 20 to 40% too narrow, by our tests, and can be under half the real one.", "Its Ce comes out tetravalent, with no moment, which is doubtful in a compound without N, O, F or Cl: in our tests Ce was trivalent in all 30 such compounds that had a gap and a measured structure, though most of their formulas ask for that. So the real crystal, if it exists, may have moments on Ce, and then a narrower gap or none, whatever the method's usual error."]}, "run_times": {"this_property": ["Our DFT code, r²SCAN+rVV10 single point with density of states (15 atoms, 4×4×4 k-mesh, 8×8×8 k-mesh for the density of states): 23 s on 16 vCPUs (AMD EPYC)."]}}